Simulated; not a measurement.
{"property": "core-level binding energies and their shifts (XPS)", "surface": "bare Ir(111)", "species": "CoCp(CO)2 (dicarbonyl(cyclopentadienyl)cobalt), adsorbed whole. 1 of its C is bonded to 1 Ir of the surface; its Co is bonded to 2 Ir of the surface; 1 of its C is bonded to 3 Ir of the surface; 1 of its O is bonded to 1 Ir of the surface.", "structure_from": "r²SCAN+rVV10 in our DFT code relaxed it, after a search with a learned potential. It's the lowest structure found in which the adsorbate stays whole, but the search also met a lower product of a reaction. In that functional it lies at -2.91 eV from the clean slab and the free adsorbate.", "series": ["Core levels after adsorption of compounds of Co on bare Ir(111), changing the ligands", "Core levels after adsorption of CoCp(CO)2 on the close-packed faces of bare metals, changing the metal"], "slab": "The slab was cut from the bulk crystal, with 4 atomic layers. The lowest 2 are held at the bulk's places. Here its cell has 64 Ir, Co, 7 C, 5 H and 2 O in all, on 1.02 nm², which makes 0.98 of the added species per nm².", "definition": "A binding energy is the energy that takes one electron out of that atom's core shell, with the other electrons relaxed and the nuclei held, as in the main line of an X-ray photoelectron spectrum (XPS). It counts from the Fermi level. For a shift from a gas, the clean face's work function is added. A shift is this line less the other, so that a positive one is a higher binding energy. Its initial-state part is the change in the depth of the shell's Kohn–Sham level without a hole, and its final-state part is the rest, which is negative where the hole is better screened. Satellites, multiplets and vibrations are left out.", "method": "Plane-wave PAW DFT in VASP 6.6.1, in r²SCAN, RPBE and PBEsol, all on that one structure, with a cutoff of 450 eV, real-space projectors, Gaussian smearing of 0.15 eV, a shifted 3×3 mesh, and the Coulomb kernel cut off across the vacuum. The PAW files are Ir, Co, C, H and O. Each energy is the difference of two self-consistent total energies, with and without the hole (ΔSCF). The hole is spherical and has no spin, and the rest of the core is frozen. The runs have no spin. The electron goes to the Fermi level. Our own classical correction, for a charge and its mirror image with the calculated dipole, takes out the repulsion of the hole's periodic images. Charges are Bader's, from critic2, and count the hole's own. They're only a rough guide to a shift, since a hole makes its atom's basin swell, and the border between two atoms of one element moves easily. So a species' gain of Bader electrons overstates what the hole draws from the slab, most of all where its atom is bonded to the surface. A bond here is a distance within about 0.4 Å of the sum of two covalent radii.", "scale": "The calculation gives only differences, so each functional is made to match one measured line of each element, which no shift depends on: Co 2p3/2 at 778.06 eV from the Fermi level in CoTe₂ (as given by Shelke et al., 2025); O 1s at 539.9 eV in H2O gas (as given by Ozaki et al., 2016); C 1s at 290.84 eV in CH4 gas (as given by Wang and Chong, 2025); Ir 4f7/2 at 60.8 eV from the Fermi level in iridium (as given by the X-Ray Data Booklet).", "known_errors": "Our lab check was on faces of metals, clean and with atoms or small molecules. r²SCAN missed 19 measured shifts of the substrate's own top atoms by 0.07 eV on average, or 20% of their mean size (RPBE by 0.06 eV and PBEsol by 0.06 eV), and by 0.1 at most, and had the right sign in 15 of the 15 of 0.2 eV or more. It missed 34 binding energies by 0.20 eV on average, or 0.05% (RPBE by 0.26 eV and PBEsol by 0.27 eV), and by 0.7 at most. In a change of those from one species or surface to another it missed by 0.29 eV, or 23% of the changes' mean size. That met our own marks. It had no case like this one, with such a species on this sort of substrate, so these values' errors may be larger. A transition metal's own line in a compound is less sure: r²SCAN missed 6 measured shifts of Ti, Cr, Fe and Co between gases by 0.45 eV on average, or 18% (HSE06 by 0.30 eV). The scale of Co is set in a metallic crystal, and carries over to other materials less well. On such scales r²SCAN's binding energies of gases were off from measurements by -0.1 to +0.1 eV for Sn, -1.2 to -0.3 eV for Ti, -1.1 to -0.3 eV for Cr, +0.3 to +0.4 eV for Fe and +0.2 to +0.9 eV for Co (at most 0.3%), and no other element was tested. A distance between such a line and another element's has that error too, and shifts between like compounds should be surer. On the molecules by which we chose the PAW files, r²SCAN's shifts differed on average from those of all-electron PySCF, whose whole core relaxes, by 0.04 eV for Co (5%; 2 molecules; 0.17 eV in the final-state part alone), 0.03 eV for O (2%; 8 molecules; 0.05 eV in the final-state part alone) and 0.05 eV for C (1%; 10 molecules; 0.03 eV in the final-state part alone). No all-electron calculation has tested the frozen core of Ir. In tests on Al, Cu or Ru, a line moved by 0.02 eV on average and 0.07 at most with the holes twice as far apart, at the same coverage (6 holes, in PBEsol); by 0.01 eV on average and 0.02 at most with a finer k-mesh (6 holes, in PBEsol); by 0.04 eV on average and 0.14 at most with a cutoff of 600 eV and exact projectors (6 holes, in r²SCAN). At the top of a tall species the holes' distance moved one by 0.11 eV. No thicker slab of a metal was tested. No shift of a surface species from a free molecule was checked against measurements, and such a one also has the error of the face's vacuum level. The lines are for this coverage, and include the field of the species in the other cells. In three PBEsol tests outside metals, a quarter of the coverage moved a line by 0.14 to 0.37 eV, or 14 to 27% of the species' change to the vacuum level. A line also depends on its structure: bonds 0.02 Å shorter moved one molecule's Hf 4f by 0.22 eV.", "doubts_on_the_structure": ["It counts as whole, but has 1 Co–C bond stretched by over 18%, and so has gone part of the way to a reaction."], "substrate": {"about": "Its own lines are of a hole in a supercell of 64 atoms of the bulk crystal, at the slab's calculated lattice. The scales' crystals have lattices of their own, so even a pure metal's line can differ a little from the one that sets its scale.", "binding_energy_eV": {"Ir 4f7/2": {"r²SCAN": 60.81, "RPBE": 60.81, "PBEsol": 60.81}}, "clean_face's_work_function_eV": {"r²SCAN": 5.56, "RPBE": 5.35, "PBEsol": 5.64}, "work_function_with_the_species_in_r²SCAN_eV": 4.61}, "lines": [{"line": "Co 2p3/2", "atom": "Co1", "which_is": "Co in CoCp(CO)2, bonded to 7 C, and to 2 Ir of the surface", "atoms_like_it_with_itself": 1, "bond_lengths_ang": {"C": "1.93 to 2.16", "surface Ir": [2.5, 2.98]}, "height_over_the_clean_face's_outermost_heavy_atom_ang": 2.2, "binding_energy_eV": {"r²SCAN": 778.85, "RPBE": 778.87, "PBEsol": 778.9}, "shifts": [{"from": "free CoCp(CO)2's Co bonded to 7 C", "eV": {"r²SCAN": -2.06, "RPBE": -2.11, "PBEsol": -1.89}, "initial-state_part_in_r²SCAN_eV": 1.18, "final-state_part_in_r²SCAN_eV": -3.24}], "in_r²SCAN": {"bader_charge_without_and_with_the_hole_e": [0.62, 0.47], "species'_gain_of_bader_electrons_with_the_hole": 1.04, "correction_for_the_hole's_images_already_included_eV": 0.0}}, {"line": "O 1s", "atom": "O2", "which_is": "O in CoCp(CO)2, bonded to C, and to Ir of the surface", "atoms_like_it_with_itself": 1, "bond_lengths_ang": {"C": [1.27], "surface Ir": [2.19]}, "height_over_the_clean_face's_outermost_heavy_atom_ang": 2.1, "binding_energy_eV": {"r²SCAN": 530.4, "RPBE": 530.45, "PBEsol": 530.61}, "shifts": [{"from": "free CoCp(CO)2's O bonded to C", "eV": {"r²SCAN": -3.07, "RPBE": -3.07, "PBEsol": -2.84}, "initial-state_part_in_r²SCAN_eV": 0.28, "final-state_part_in_r²SCAN_eV": -3.35}], "in_r²SCAN": {"bader_charge_without_and_with_the_hole_e": [-1.1, -0.75], "species'_gain_of_bader_electrons_with_the_hole": 0.85, "correction_for_the_hole's_images_already_included_eV": 0.0}}, {"line": "C 1s", "atom": "C3", "which_is": "C in CoCp(CO)2, bonded to O and Co, and to 3 Ir of the surface", "atoms_like_it_with_itself": 1, "bond_lengths_ang": {"O": [1.27], "Co": [1.93], "surface Ir": [2.11, 2.12, 2.53]}, "height_over_the_clean_face's_outermost_heavy_atom_ang": 1.6, "binding_energy_eV": {"r²SCAN": 285.07, "RPBE": 285.11, "PBEsol": 285.32}, "shifts": [{"from": "free CoCp(CO)2's C bonded to O and Co", "eV": {"r²SCAN": -2.2, "RPBE": -2.09, "PBEsol": -1.91}, "initial-state_part_in_r²SCAN_eV": 1.19, "final-state_part_in_r²SCAN_eV": -3.39}], "in_r²SCAN": {"bader_charge_without_and_with_the_hole_e": [0.5, -0.22], "species'_gain_of_bader_electrons_with_the_hole": 1.12, "correction_for_the_hole's_images_already_included_eV": 0.0}}, {"line": "C 1s", "atom": "C4", "which_is": "C in CoCp(CO)2, bonded to O and Co, and to Ir of the surface", "atoms_like_it_with_itself": 1, "bond_lengths_ang": {"O": [1.17], "Co": [2.03], "surface Ir": [1.91]}, "height_over_the_clean_face's_outermost_heavy_atom_ang": 2.1, "binding_energy_eV": {"r²SCAN": 285.83, "RPBE": 285.72, "PBEsol": 285.92}, "shifts": [{"from": "free CoCp(CO)2's C bonded to O and Co", "eV": {"r²SCAN": -1.43, "RPBE": -1.47, "PBEsol": -1.3}, "initial-state_part_in_r²SCAN_eV": 1.43, "final-state_part_in_r²SCAN_eV": -2.86}], "in_r²SCAN": {"bader_charge_without_and_with_the_hole_e": [0.87, 0.14], "species'_gain_of_bader_electrons_with_the_hole": 1.07, "correction_for_the_hole's_images_already_included_eV": 0.0}}, {"line": "O 1s", "atom": "O5", "which_is": "O in CoCp(CO)2, bonded to C", "atoms_like_it_with_itself": 1, "bond_lengths_ang": {"C": [1.17]}, "height_over_the_clean_face's_outermost_heavy_atom_ang": 2.9, "binding_energy_eV": {"r²SCAN": 531.22, "RPBE": 531.18, "PBEsol": 531.27}, "shifts": [{"from": "free CoCp(CO)2's O bonded to C", "eV": {"r²SCAN": -2.24, "RPBE": -2.32, "PBEsol": -2.16}, "initial-state_part_in_r²SCAN_eV": 0.43, "final-state_part_in_r²SCAN_eV": -2.67}], "in_r²SCAN": {"bader_charge_without_and_with_the_hole_e": [-1.15, -0.74], "species'_gain_of_bader_electrons_with_the_hole": 0.88, "correction_for_the_hole's_images_already_included_eV": -0.01}}, {"line": "C 1s", "atom": "C6", "which_is": "C in CoCp(CO)2, bonded to H, 2 C and Co", "atoms_like_it_with_itself": 5, "bond_lengths_ang": {"H": [1.08], "C": [1.42, 1.42], "Co": [2.05]}, "height_over_the_clean_face's_outermost_heavy_atom_ang": 3.9, "binding_energy_eV": {"r²SCAN": 284.36, "RPBE": 284.36, "PBEsol": 284.43}, "shifts": [{"from": "free CoCp(CO)2's C bonded to H, 2 C and Co", "eV": {"r²SCAN": -0.99, "RPBE": -1.09, "PBEsol": -0.94}, "initial-state_part_in_r²SCAN_eV": 1.22, "final-state_part_in_r²SCAN_eV": -2.21}], "in_r²SCAN": {"bader_charge_without_and_with_the_hole_e": [-0.11, -1.24], "species'_gain_of_bader_electrons_with_the_hole": 0.81, "range_of_the_like_atoms'_initial-state_shifts_from_this_one_eV": [-0.07, 0.04], "correction_for_the_hole's_images_already_included_eV": -0.04}}, {"line": "Ir 4f7/2", "atom": "Ir7", "which_is": "surface Ir bonded to 9 Ir, and to O and C of the species", "atoms_like_it_with_itself": 1, "bond_lengths_ang": {"Ir": "2.68 to 2.78", "species O": [2.19], "species C": [2.53]}, "height_over_the_clean_face's_outermost_heavy_atom_ang": 0.1, "binding_energy_eV": {"r²SCAN": 60.59, "RPBE": 60.58, "PBEsol": 60.59}, "shifts": [{"from": "the substrate's own line", "eV": {"r²SCAN": -0.22, "RPBE": -0.23, "PBEsol": -0.21}, "initial-state_part_in_r²SCAN_eV": -0.23, "final-state_part_in_r²SCAN_eV": 0.01}], "in_r²SCAN": {"bader_charge_without_and_with_the_hole_e": [0.16, 0.0], "correction_for_the_hole's_images_already_included_eV": 0.0}}, {"line": "Ir 4f7/2", "atom": "Ir8", "which_is": "surface Ir bonded to 9 Ir, and to C and Co of the species", "atoms_like_it_with_itself": 1, "bond_lengths_ang": {"Ir": "2.67 to 2.82", "species C": [2.12], "species Co": [2.5]}, "height_over_the_clean_face's_outermost_heavy_atom_ang": 0.0, "binding_energy_eV": {"r²SCAN": 60.61, "RPBE": 60.62, "PBEsol": 60.62}, "shifts": [{"from": "the substrate's own line", "eV": {"r²SCAN": -0.19, "RPBE": -0.19, "PBEsol": -0.19}, "initial-state_part_in_r²SCAN_eV": -0.29, "final-state_part_in_r²SCAN_eV": 0.1}], "in_r²SCAN": {"bader_charge_without_and_with_the_hole_e": [-0.04, -0.2], "correction_for_the_hole's_images_already_included_eV": 0.0}}, {"line": "Ir 4f7/2", "atom": "Ir9", "which_is": "surface Ir bonded to 9 Ir, and to C of the species", "atoms_like_it_with_itself": 1, "bond_lengths_ang": {"Ir": "2.67 to 2.79", "species C": [2.11]}, "height_over_the_clean_face's_outermost_heavy_atom_ang": 0.1, "binding_energy_eV": {"r²SCAN": 60.38, "RPBE": 60.39, "PBEsol": 60.4}, "shifts": [{"from": "the substrate's own line", "eV": {"r²SCAN": -0.43, "RPBE": -0.42, "PBEsol": -0.41}, "initial-state_part_in_r²SCAN_eV": -0.51, "final-state_part_in_r²SCAN_eV": 0.08}], "in_r²SCAN": {"bader_charge_without_and_with_the_hole_e": [0.03, -0.13], "correction_for_the_hole's_images_already_included_eV": 0.0}}, {"line": "Ir 4f7/2", "atom": "Ir10", "which_is": "surface Ir bonded to 9 Ir, and to C of the species", "atoms_like_it_with_itself": 1, "bond_lengths_ang": {"Ir": "2.69 to 2.89", "species C": [1.91]}, "height_over_the_clean_face's_outermost_heavy_atom_ang": 0.2, "binding_energy_eV": {"r²SCAN": 60.87, "RPBE": 60.85, "PBEsol": 60.83}, "shifts": [{"from": "the substrate's own line", "eV": {"r²SCAN": 0.06, "RPBE": 0.04, "PBEsol": 0.03}, "initial-state_part_in_r²SCAN_eV": -0.15, "final-state_part_in_r²SCAN_eV": 0.21}], "in_r²SCAN": {"bader_charge_without_and_with_the_hole_e": [0.03, -0.12], "correction_for_the_hole's_images_already_included_eV": 0.0}}, {"line": "Ir 4f7/2", "atom": "Ir11", "which_is": "surface Ir bonded to 9 Ir, and to Co of the species", "atoms_like_it_with_itself": 1, "bond_lengths_ang": {"Ir": "2.69 to 2.75", "species Co": [2.98]}, "height_over_the_clean_face's_outermost_heavy_atom_ang": 0.0, "binding_energy_eV": {"r²SCAN": 60.36, "RPBE": 60.37, "PBEsol": 60.39}, "shifts": [{"from": "the substrate's own line", "eV": {"r²SCAN": -0.45, "RPBE": -0.44, "PBEsol": -0.42}, "initial-state_part_in_r²SCAN_eV": -0.43, "final-state_part_in_r²SCAN_eV": -0.02}], "in_r²SCAN": {"bader_charge_without_and_with_the_hole_e": [-0.06, -0.21], "correction_for_the_hole's_images_already_included_eV": 0.0}}], "agreement_of_the_functionals": {"shifts_whose_sign_they_agree_on": 10, "shifts_whose_sign_they_disagree_on": 0, "other_shifts_within_0.1_eV_of_zero_in_one_or_more": 1, "their_mean_span": "0.12 eV, or 10% of the shifts' mean size"}, "clean_face's_top_atoms'_binding_energies_in_r²SCAN_eV": ["Ir bonded to 9 Ir, 0.0 Å deep: 60.34", "Ir bonded to 12 Ir, 2.2 Å deep: 60.96"], "structure": {"about": "In Å, with z along the outward normal. The atoms with lines are numbered, and the rest of the species and the slab's nearest atoms follow.", "cell_ang": [[10.844, 0.0, 0.0], [-5.422, 9.391, 0.0], [0.0, 0.0, 22.0]], "atoms": ["Co1 0.00 0.00 0.00", "O2 1.07 2.69 -0.14", "C3 1.02 1.52 -0.62", "C4 1.57 -1.28 -0.15", "O5 2.27 -1.67 0.71", "C6 -0.65 1.00 1.67", "Ir7 1.08 3.53 -2.16", "Ir8 -0.35 1.15 -2.19", "Ir9 2.44 1.13 -2.13", "Ir10 1.09 -1.27 -2.00", "Ir11 -1.64 -1.21 -2.18", "C 0.08 -0.16 2.04", "C -1.80 0.59 0.93", "C -1.80 -0.83 0.86", "C -0.63 -1.29 1.52", "H 1.01 -0.19 2.58", "H -0.35 2.02 1.85", "H -2.54 1.25 0.50", "H -2.57 -1.45 0.42", "H -0.31 -2.32 1.60", "Ir -1.64 1.93 -4.39", "Ir 5.11 1.15 -2.22", "Ir 2.40 4.27 -4.37", "Ir 2.42 5.86 -2.22", "Ir -3.03 1.16 -2.24", "Ir -0.28 4.27 -4.37", "Ir -1.64 -2.76 -4.38", "Ir -1.67 3.50 -2.23", "Ir 2.43 -3.59 -2.22", "Ir -2.99 -0.42 -4.38", "Ir -0.29 -0.41 -4.39", "Ir -0.29 5.86 -2.22", "Ir 3.79 3.50 -2.22", "Ir -0.30 -3.58 -2.22", "Ir 3.82 -1.21 -2.23", "Ir -4.36 -1.20 -2.22", "Ir 1.06 1.92 -4.39", "Ir 2.41 -0.42 -4.38", "Ir 3.76 1.93 -4.40", "Ir 1.06 -2.74 -4.37"]}, "run_times": ["the ground state of a slab in VASP, in PBEsol and then RPBE and then r²SCAN (79 atoms): 2,042 s on 16 vCPUs (Intel Xeon).", "a core hole of a slab in VASP, in PBEsol and then RPBE and then r²SCAN, 11 runs (79 atoms): 1,685 to 3,811 s each on 16 vCPUs (AMD EPYC, Intel Xeon)."]}